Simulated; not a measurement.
{"material": "amorphous SiO₂/largely crystalline HfO₂ with an oxide layer of 50% Ag and 50% Sr, at 10.9×10¹⁴ cations/cm²", "family": "thinner and thicker dipole layers between amorphous silica and largely crystalline hafnia", "design": {"dopant": "Ag", "codopant": "Sr", "share": 50, "cations": 12}, "added_cations_1e14_per_cm2": {"Ag": 5.44, "Sr": 5.44}, "method": "Learned potentials made this structure. NEP89 quenched the two films, and PET-MAD relaxed them, and then, with every mass set to 25 u, melted the middle of the stack at 5000 K, held it at 3200 K for 4.5 ps, cooled it to 1400 K in 9 ps and then to 100 K, and relaxed it. r²SCAN at 500 eV (PAW, Γ point, dipole correction) then relaxed it for up to 12 steps, towards 0.12 eV/Å. Atoms tagged 0 stayed where the potentials put them, and those tagged 2 moved as one body. The undoped stacks' and crystalline oxides' values were calculated beforehand in the DFT code, with the same PAW files. A threshold shift is the vacuum step of a blank, which is the same stack with a layer of HfO₂, less this stack's. The blank's layer has as many cations as this one. What HSE06 adds to the blank is taken from a blank with eight. No cell was tested for whether bonds still join the silica to the hafnia.", "check_against_measurements": "At this dose the method failed its check. With La, Al and Y, mean shifts from the blank were 0.37 V off, where predicting no shift gives 0.29, though the three came out in the measured order. From the stack with no layer, which wasn't the check's zero, they were 0.20 V off. The measured values were interpolated or scaled from other doses, and the other elements and quantities are unchecked at this one. No measured shift was compared for Ag. Measured with Sr alone, in other stacks: the most negative of five caps of unknown dose (Kirsch et al., Applied Physics Letters, 2008), whose shifts were 0.25 to 0.6 V in size (Sivasubramani et al., VLSI Symposium 2007).", "limits": "There is no silicon channel, gate metal or fixed charge, and the layer was put at the interface by hand. The potentials have no explicit long-range electrostatics. PET-MAD's energies favour large dipoles more than r²SCAN's do, so it probably exaggerates differences between layers. The slab's free faces can set its gap. The melt's height is fixed by an assumed volume for each oxide, which the added thickness mostly repeats.", "note": "This is one small glass. Its step scatters from glass to glass by 0.6 to 1.2 V, depending on the layer, so only the mean of many is a prediction. A state's shares are as the DFT code divides it among the atoms, and another division would give other shares.", "zero_of_the_shifts": "The blank only adds HfO₂ to HfO₂, which should shift nothing, yet its vacuum step lies 0.41 ± 0.05 V from that of the stack with no layer, for an unknown cause. So the zero of these shifts is unsure by about that much, and those from the blank were mostly more negative than the measured ones.", "threshold_shift_of_all_cells_V": {"mean": -1.502, "standard_error": 0.084, "cells": 121, "mean_from_the_stack_with_no_layer": -1.075}, "r2SCAN": {"vacuum_step_hafnia_less_silica_eV": -1.148, "slab_gap_eV": 2.202, "highest_filled_state_shares": {"O": 0.56, "Si": 0.01, "Hf": 0.02, "Ag": 0.41, "Sr": 0.01}, "lowest_empty_state_shares": {"O": 0.37, "Si": 0.03, "Hf": 0.01, "Ag": 0.55, "Sr": 0.04}, "threshold_shift_V": 0.036, "largest_force_left_eV_per_angstrom": 0.113, "dopants": {"Ag": {"effective_coordination_number": 2.88, "oxygen_bond_angstrom": 2.244, "share_of_its_oxygens_on_Si": 0.57, "share_of_its_oxygens_on_Hf": 0.5}, "Sr": {"effective_coordination_number": 4.82, "oxygen_bond_angstrom": 2.513, "share_of_its_oxygens_on_Si": 0.52, "share_of_its_oxygens_on_Hf": 0.52}}, "Si_O_Si_bridges": 42, "oxygens_on_one_Si": 12, "O_O_bonds": 0}, "structure_from_the_learned_potentials": {"cell_angstrom": [10.5, 10.5, 30.0], "elements": "O O O Si O Si Si Si O O O O O O Si O Si Si O O O O O O Si O Si O O Si Si Si O Si O O O Si Si O O O O O O O O Si O O O Si O Si O O O O O O Si O Si O Si O Si O Si O Si O O O O O O O Hf O O O O O O Hf Hf Hf O Hf O Hf O O Hf O O O O O O O O O O Hf O O Hf O O O O Hf O Hf Hf O O O O Hf O Hf O O Hf O O O Hf Hf O O Hf Hf Hf Hf O Hf Hf O O Hf Ag Sr O O Ag Ag O O Sr Ag O Ag O O Sr O O Sr Sr Sr Ag", "tags": "101000111111111001111000110001010101111100111011101011100000001001110000112112112122122211111222121211211222112211112222212112211111212222212221111111111111111111111", "positions_angstrom": [[5.382, 7.92, 11.671], [4.009, 0.845, 5.775], [1.966, 1.777, 11.889], [4.506, 9.771, 5.89], [3.148, 3.468, 6.242], [2.521, 4.906, 6.839], [3.4, 4.968, 9.804], [8.343, 3.084, 9.046], [6.488, 0.043, 12.509], [9.789, 6.116, 10.749], [0.264, 3.705, 12.266], [0.101, 8.339, 14.184], [1.857, 5.337, 10.242], [8.551, 7.881, 12.424], [3.253, 2.228, 14.845], [4.399, 2.02, 8.135], [7.486, 9.611, 6.081], [5.278, 2.649, 9.354], [3.714, 1.107, 13.761], [4.026, 0.065, 11.365], [10.029, 5.721, 14.318], [7.993, 0.663, 5.94], [10.472, 0.589, 6.324], [8.596, 8.468, 5.667], [5.655, 0.208, 11.146], [7.224, 6.442, 10.571], [9.773, 7.464, 6.223], [3.448, 8.718, 5.179], [9.188, 4.302, 8.352], [2.925, 0.569, 12.405], [3.411, 1.947, 6.837], [8.586, 7.214, 10.991], [0.634, 7.739, 5.333], [1.769, 3.231, 12.638], [2.069, 1.305, 7.496], [1.969, 9.842, 12.812], [1.203, 6.749, 12.431], [8.611, 4.939, 14.535], [0.87, 6.446, 10.859], [6.718, 3.292, 8.83], [2.666, 6.396, 6.131], [0.243, 10.16, 8.72], [9.047, 8.544, 10.04], [4.133, 3.558, 10.052], [2.969, 4.211, 12.434], [9.349, 5.873, 6.15], [5.976, 9.801, 9.827], [0.655, 6.852, 14.0], [1.043, 7.904, 10.061], [8.902, 1.745, 8.218], [5.824, 1.71, 10.545], [9.834, 4.478, 6.864], [4.418, 5.973, 10.515], [9.258, 3.064, 12.177], [8.729, 3.032, 10.628], [1.863, 9.152, 7.019], [10.144, 7.732, 7.8], [6.03, 9.548, 5.308], [9.42, 3.087, 6.058], [0.948, 4.583, 7.012], [9.185, 1.55, 6.618], [3.348, 5.159, 8.196], [5.677, 6.971, 10.412], [7.209, 9.273, 7.644], [2.166, 7.961, 5.904], [5.862, 8.481, 15.995], [10.386, 8.601, 9.113], [9.211, 1.611, 12.856], [1.078, 0.036, 7.38], [4.611, 9.432, 7.488], [5.838, 8.989, 8.442], [5.655, 7.423, 8.83], [6.553, 1.52, 16.875], [2.644, 4.394, 19.823], [1.67, 4.345, 24.769], [5.14, 4.136, 18.001], [8.107, 4.158, 20.536], [4.109, 0.836, 24.819], [4.404, 5.457, 19.47], [8.768, 10.126, 19.843], [1.705, 2.598, 22.812], [2.911, 1.659, 16.35], [1.669, 0.845, 24.765], [6.922, 7.839, 24.77], [8.364, 7.677, 20.604], [5.547, 4.339, 23.296], [0.298, 4.342, 23.294], [8.215, 6.088, 24.394], [1.254, 1.922, 18.579], [2.641, 0.38, 18.409], [6.724, 0.864, 21.062], [1.364, 5.889, 20.58], [6.427, 6.182, 18.976], [4.112, 4.338, 24.82], [5.546, 0.837, 23.297], [9.359, 0.841, 24.821], [3.873, 9.37, 19.401], [1.707, 9.59, 22.811], [4.543, 3.152, 15.171], [9.362, 4.34, 24.819], [3.066, 6.986, 20.353], [0.674, 7.884, 21.201], [9.678, 2.593, 23.004], [1.264, 9.289, 19.108], [2.44, 0.653, 20.616], [8.213, 9.588, 24.395], [9.683, 9.593, 23.006], [4.43, 2.588, 23.006], [6.996, 9.379, 20.642], [8.386, 2.045, 18.89], [6.957, 6.09, 22.81], [9.681, 6.09, 23.0], [4.051, 6.748, 17.79], [8.029, 0.315, 17.929], [5.826, 7.815, 21.216], [1.456, 2.439, 20.508], [8.212, 2.59, 24.396], [4.431, 9.587, 23.003], [6.958, 9.584, 22.812], [6.921, 4.342, 24.766], [1.671, 7.839, 24.763], [4.837, 2.411, 17.176], [1.708, 6.087, 22.807], [9.894, 8.408, 19.495], [5.449, 4.802, 21.07], [4.432, 6.088, 23.003], [0.296, 0.843, 23.296], [6.498, 9.545, 18.637], [10.313, 1.429, 21.09], [4.215, 1.456, 18.708], [2.459, 9.046, 20.762], [8.336, 2.156, 20.894], [9.363, 7.838, 24.816], [9.085, 0.847, 16.297], [0.298, 7.839, 23.291], [5.55, 7.837, 23.296], [2.962, 6.087, 24.392], [2.961, 2.589, 24.395], [4.111, 7.837, 24.82], [7.189, 5.97, 20.772], [2.963, 9.586, 24.394], [6.955, 2.588, 22.813], [6.918, 0.838, 24.766], [4.913, 8.571, 17.709], [3.585, 5.588, 13.982], [10.038, 9.889, 12.243], [3.207, 9.443, 16.948], [0.438, 4.198, 21.2], [8.016, 7.476, 16.466], [9.916, 9.713, 15.46], [9.186, 8.821, 17.664], [8.784, 3.886, 15.763], [7.26, 1.74, 14.366], [3.309, 7.977, 12.275], [1.813, 2.846, 14.317], [5.463, 5.871, 16.107], [8.301, 4.037, 13.156], [7.395, 5.985, 14.857], [7.67, 4.184, 17.996], [1.922, 6.637, 14.992], [0.254, 6.512, 19.015], [0.281, 2.528, 16.37], [6.563, 8.267, 13.65], [1.755, 7.376, 17.269], [2.565, 9.41, 14.898]]}, "structure_after_r2SCAN": {"cell_angstrom": [10.5, 10.5, 30.0], "elements": "O O O Si O Si Si Si O O O O O O Si O Si Si O O O O O O Si O Si O O Si Si Si O Si O O O Si Si O O O O O O O O Si O O O Si O Si O O O O O O Si O Si O Si O Si O Si O Si O O O O O O O Hf O O O O O O Hf Hf Hf O Hf O Hf O O Hf O O O O O O O O O O Hf O O Hf O O O O Hf O Hf Hf O O O O Hf O Hf O O Hf O O O Hf Hf O O Hf Hf Hf Hf O Hf Hf O O Hf Ag Sr O O Ag Ag O O Sr Ag O Ag O O Sr O O Sr Sr Sr Ag", "tags": "101000111111111001111000110001010101111100111011101011100000001001110000112112112122122211111222121211211222112211112222212112211111212222212221111111111111111111111", "positions_angstrom": [[5.258, 8.017, 11.632], [4.009, 0.845, 5.775], [1.761, 1.69, 11.665], [4.506, 9.771, 5.89], [3.148, 3.468, 6.242], [2.521, 4.906, 6.839], [3.352, 4.97, 9.827], [8.303, 3.087, 8.981], [6.343, 0.076, 12.474], [9.726, 6.179, 10.754], [0.13, 3.724, 12.053], [0.367, 8.124, 14.551], [1.784, 5.422, 10.122], [8.6, 8.026, 12.444], [3.1, 2.257, 14.604], [4.399, 2.02, 8.135], [7.486, 9.611, 6.081], [5.29, 2.679, 9.307], [3.591, 1.154, 13.519], [3.932, 0.101, 11.161], [9.845, 5.703, 14.055], [7.993, 0.663, 5.94], [10.472, 0.589, 6.324], [8.596, 8.468, 5.667], [5.575, 0.237, 11.078], [7.165, 6.546, 10.692], [9.773, 7.464, 6.223], [3.448, 8.718, 5.179], [9.188, 4.302, 8.352], [2.802, 0.546, 12.197], [3.411, 1.947, 6.837], [8.559, 7.304, 11.027], [0.634, 7.739, 5.333], [1.616, 3.179, 12.371], [2.069, 1.305, 7.496], [1.888, 9.804, 12.655], [1.178, 6.757, 12.396], [8.44, 4.958, 14.34], [0.814, 6.484, 10.826], [6.7, 3.309, 8.719], [2.666, 6.396, 6.131], [0.243, 10.16, 8.72], [8.992, 8.586, 10.007], [4.184, 3.603, 10.011], [2.812, 4.14, 12.068], [9.349, 5.873, 6.15], [5.998, 9.808, 9.812], [0.655, 6.646, 13.976], [0.995, 7.954, 10.07], [8.902, 1.745, 8.218], [5.83, 1.733, 10.494], [9.834, 4.478, 6.864], [4.367, 6.002, 10.531], [9.128, 3.092, 12.074], [8.59, 2.988, 10.557], [1.863, 9.152, 7.019], [10.144, 7.732, 7.8], [6.03, 9.548, 5.308], [9.42, 3.087, 6.058], [0.948, 4.583, 7.012], [9.185, 1.55, 6.618], [3.348, 5.159, 8.196], [5.612, 7.016, 10.424], [7.209, 9.273, 7.644], [2.166, 7.961, 5.904], [5.561, 8.306, 15.878], [10.348, 8.618, 9.104], [9.13, 1.669, 12.811], [1.078, 0.036, 7.38], [4.611, 9.432, 7.488], [5.838, 8.989, 8.442], [5.655, 7.423, 8.83], [6.302, 1.622, 16.62], [2.225, 4.478, 19.521], [1.28, 4.552, 24.449], [4.945, 4.276, 17.752], [7.682, 4.444, 20.153], [3.719, 1.043, 24.499], [3.936, 5.531, 19.153], [8.522, 10.27, 19.512], [1.315, 2.805, 22.493], [2.754, 1.684, 16.096], [1.279, 1.052, 24.446], [6.532, 8.046, 24.45], [8.031, 7.84, 20.27], [5.156, 4.546, 22.976], [-0.092, 4.548, 22.974], [7.825, 6.295, 24.074], [1.003, 1.996, 18.245], [2.463, 0.466, 18.139], [6.528, 1.094, 20.69], [0.966, 6.046, 20.268], [5.86, 6.666, 18.662], [3.722, 4.545, 24.5], [5.156, 1.044, 22.977], [8.969, 1.048, 24.502], [3.619, 9.483, 19.21], [1.317, 9.796, 22.492], [4.356, 3.227, 14.919], [8.972, 4.547, 24.499], [2.701, 7.089, 20.099], [0.307, 8.045, 20.887], [9.288, 2.8, 22.684], [0.988, 9.425, 18.798], [2.125, 0.799, 20.33], [7.823, 9.795, 24.075], [9.293, 9.8, 22.686], [4.04, 2.795, 22.686], [6.743, 9.594, 20.344], [8.164, 2.245, 18.567], [6.566, 6.297, 22.49], [9.291, 6.297, 22.68], [3.525, 6.744, 17.547], [7.759, 0.461, 17.646], [5.498, 8.056, 20.923], [1.131, 2.562, 20.166], [7.822, 2.797, 24.077], [4.041, 9.794, 22.684], [6.568, 9.791, 22.493], [6.531, 4.549, 24.446], [1.281, 8.046, 24.443], [4.618, 2.534, 16.955], [1.317, 6.294, 22.487], [9.598, 8.559, 19.176], [5.054, 5.01, 20.748], [4.042, 6.294, 22.684], [-0.095, 1.05, 22.976], [6.222, 9.724, 18.362], [9.966, 1.623, 20.775], [3.975, 1.628, 18.499], [2.128, 9.183, 20.476], [8.028, 2.456, 20.567], [8.973, 8.045, 24.496], [8.771, 0.833, 15.923], [-0.092, 8.046, 22.971], [5.16, 8.044, 22.977], [2.572, 6.294, 24.072], [2.571, 2.796, 24.075], [3.721, 8.044, 24.5], [6.71, 6.258, 20.435], [2.573, 9.793, 24.074], [6.565, 2.795, 22.494], [6.528, 1.045, 24.446], [4.716, 8.428, 17.647], [3.583, 5.408, 13.679], [9.996, 10.048, 12.086], [3.07, 9.476, 16.776], [0.031, 4.365, 20.876], [7.889, 7.448, 16.229], [9.719, 9.682, 15.186], [8.85, 8.938, 17.354], [8.596, 3.886, 15.546], [7.075, 1.808, 14.192], [3.245, 7.892, 12.335], [1.67, 2.841, 14.038], [5.099, 5.946, 15.867], [8.12, 4.068, 12.967], [7.25, 6.008, 14.696], [7.461, 4.392, 17.68], [1.825, 6.045, 14.902], [-0.092, 6.654, 18.674], [0.048, 2.502, 16.042], [6.486, 8.337, 13.594], [1.405, 7.516, 16.863], [2.625, 9.454, 14.713]]}, "run_times": ["melt and quench of 2 cells with the learned potential PET-MAD, 64 runs (165 atoms): 2,866 to 7,043 s each on 4 vCPUs (AMD EPYC, Intel Xeon).", "r²SCAN relaxation, 124 runs (165 atoms): 115 to 1,288 s each on 16 vCPUs (AMD EPYC, Intel Xeon).", "HSE06 single point, 4 runs (165 atoms): 513 to 999 s each on 16 vCPUs (AMD EPYC, Intel Xeon)."]}